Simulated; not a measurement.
{"series": "Ions by the loss of I from GeH₄₋ₙIₙ, in the gas", "what_changes": "the number of H ligands that I replaces, n", "about": "These values are gathered from the members' own records, and the series may have further members that aren't given here. A pair of members is compared in the methods that have both. The methods disagree on it if two put it in opposite orders, each by more than any stated margin, and it's otherwise too close to tell if one is within that margin. Signs are counted likewise. A percentage is null where the mean size is within the margin. Agreement between methods doesn't show that they're right.", "quantities": [{"quantity": "the threshold at 0 K of dissociative attachment, with the electron on what is lost, in eV", "methods_and_checks": ["A threshold is the least energy that an electron has to bring for the parts at rest, with no barrier or resonance calculated, and a negative one means that the step gives out energy. Single points in PySCF, in a triple-zeta basis with diffuse functions (quadruple zeta for CCSD(T)), on ωB97X-D3(BJ) structures, with a shared spin–orbit shift and, unless the value is vertical, zero-point energy. A member may never have been made. Each ion has the lowest form that any start reached. Other isomers weren't searched for, and may lie lower. Thresholds of attachment aren't checked against measurements."], "members": [{"member": "e⁻ + GeH3I → GeH3 + I⁻", "ωB97M-V": -0.18, "PBE0-D3(BJ)": -0.11, "r²SCAN-D4": -0.22, "B2GP-PLYP-D3(BJ)": -0.06, "CCSD(T)": -0.16}, {"member": "e⁻ + GeH2I2 → GeH2I + I⁻", "ωB97M-V": -0.31, "PBE0-D3(BJ)": -0.25, "r²SCAN-D4": -0.36, "B2GP-PLYP-D3(BJ)": -0.18, "CCSD(T)": -0.27}, {"member": "e⁻ + GeHI3 → GeHI2 + I⁻", "ωB97M-V": -0.49, "PBE0-D3(BJ)": -0.44, "r²SCAN-D4": -0.57, "B2GP-PLYP-D3(BJ)": -0.35, "CCSD(T)": -0.44}, {"member": "e⁻ + GeI4 → GeI3 + I⁻", "ωB97M-V": -0.72, "PBE0-D3(BJ)": -0.69, "r²SCAN-D4": -0.84, "B2GP-PLYP-D3(BJ)": -0.58, "CCSD(T)": -0.68}], "agreement": {"margin": 0.05, "all methods": {"on_each_member's_sign": {"agree": 4, "disagree": 0}, "on_each_pair's_order": {"agree": 6, "disagree": 0}}, "PBE0-D3(BJ) against ωB97M-V": {"on_each_member's_sign": {"agree": 4, "disagree": 0}, "on_each_pair's_order": {"agree": 6, "disagree": 0}, "mean_difference": 0.0525, "mean_absolute_difference_as_percent_of_the_mean_size": 12.4, "mean_absolute_difference_in_changes_between_members_as_percent_of_their_mean_size": 7.2}, "r²SCAN-D4 against ωB97M-V": {"on_each_member's_sign": {"agree": 4, "disagree": 0}, "on_each_pair's_order": {"agree": 6, "disagree": 0}, "mean_difference": -0.0725, "mean_absolute_difference_as_percent_of_the_mean_size": 17.1, "mean_absolute_difference_in_changes_between_members_as_percent_of_their_mean_size": 15.0}, "B2GP-PLYP-D3(BJ) against ωB97M-V": {"on_each_member's_sign": {"agree": 4, "disagree": 0}, "on_each_pair's_order": {"agree": 6, "disagree": 0}, "mean_difference": 0.133, "mean_absolute_difference_as_percent_of_the_mean_size": 31.2, "mean_absolute_difference_in_changes_between_members_as_percent_of_their_mean_size": 3.9}, "CCSD(T) against ωB97M-V": {"on_each_member's_sign": {"agree": 4, "disagree": 0}, "on_each_pair's_order": {"agree": 6, "disagree": 0}, "mean_difference": 0.0375, "mean_absolute_difference_as_percent_of_the_mean_size": 8.8, "mean_absolute_difference_in_changes_between_members_as_percent_of_their_mean_size": 5.0}}}, {"quantity": "the threshold at 0 K of dissociative ionisation, in eV", "methods_and_checks": ["A threshold is the least energy that an electron has to bring for the parts at rest, with no barrier or resonance calculated, and a negative one means that the step gives out energy. Single points in PySCF, in a triple-zeta basis with diffuse functions (quadruple zeta for CCSD(T)), on ωB97X-D3(BJ) structures, with a shared spin–orbit shift and, unless the value is vertical, zero-point energy. A member may never have been made. Each ion has the lowest form that any start reached. Other isomers weren't searched for, and may lie lower. The check that follows covers only the members that are marked as within it. On 16 measured thresholds of dissociative ionisation (of halomethanes, three hydrides and three carbonyls), ωB97M-V is off by a mean of 0.25 eV (2.1%), which passes the limit of 3% that was set beforehand, as do its trends."], "members": [{"member": "e⁻ + GeH3I → GeH3⁺ + I + 2 e⁻", "ωB97M-V": 10.64, "PBE0-D3(BJ)": 10.87, "r²SCAN-D4": 10.94, "B2GP-PLYP-D3(BJ)": 10.75, "CCSD(T)": 10.76}, {"member": "e⁻ + GeH2I2 → GeH2I⁺ + I + 2 e⁻", "ωB97M-V": 10.3, "PBE0-D3(BJ)": 10.44, "r²SCAN-D4": 10.45, "B2GP-PLYP-D3(BJ)": 10.36, "CCSD(T)": 10.33}, {"member": "e⁻ + GeHI3 → GeHI2⁺ + I + 2 e⁻", "ωB97M-V": 10.06, "PBE0-D3(BJ)": 10.15, "r²SCAN-D4": 10.11, "B2GP-PLYP-D3(BJ)": 10.08, "CCSD(T)": 10.05}, {"member": "e⁻ + GeI4 → GeI3⁺ + I + 2 e⁻", "ωB97M-V": 9.85, "PBE0-D3(BJ)": 9.91, "r²SCAN-D4": 9.83, "B2GP-PLYP-D3(BJ)": 9.85, "CCSD(T)": 9.8}], "agreement": {"margin": 0.05, "all methods": {"on_each_member's_sign": {"agree": 4, "disagree": 0}, "on_each_pair's_order": {"agree": 6, "disagree": 0}}, "PBE0-D3(BJ) against ωB97M-V": {"on_each_member's_sign": {"agree": 4, "disagree": 0}, "on_each_pair's_order": {"agree": 6, "disagree": 0}, "mean_difference": 0.13, "mean_absolute_difference_as_percent_of_the_mean_size": 1.3, "mean_absolute_difference_in_changes_between_members_as_percent_of_their_mean_size": 21.5}, "r²SCAN-D4 against ωB97M-V": {"on_each_member's_sign": {"agree": 4, "disagree": 0}, "on_each_pair's_order": {"agree": 6, "disagree": 0}, "mean_difference": 0.12, "mean_absolute_difference_as_percent_of_the_mean_size": 1.3, "mean_absolute_difference_in_changes_between_members_as_percent_of_their_mean_size": 40.6}, "B2GP-PLYP-D3(BJ) against ωB97M-V": {"on_each_member's_sign": {"agree": 4, "disagree": 0}, "on_each_pair's_order": {"agree": 6, "disagree": 0}, "mean_difference": 0.0475, "mean_absolute_difference_as_percent_of_the_mean_size": 0.5, "mean_absolute_difference_in_changes_between_members_as_percent_of_their_mean_size": 14.2}, "CCSD(T) against ωB97M-V": {"on_each_member's_sign": {"agree": 4, "disagree": 0}, "on_each_pair's_order": {"agree": 6, "disagree": 0}, "mean_difference": 0.0225, "mean_absolute_difference_as_percent_of_the_mean_size": 0.5, "mean_absolute_difference_in_changes_between_members_as_percent_of_their_mean_size": 21.1}}}, {"quantity": "the threshold at 0 K of dissociative attachment, with the electron on what remains, in eV", "methods_and_checks": ["A threshold is the least energy that an electron has to bring for the parts at rest, with no barrier or resonance calculated, and a negative one means that the step gives out energy. Single points in PySCF, in a triple-zeta basis with diffuse functions (quadruple zeta for CCSD(T)), on ωB97X-D3(BJ) structures, with a shared spin–orbit shift and, unless the value is vertical, zero-point energy. A member may never have been made. Each ion has the lowest form that any start reached. Other isomers weren't searched for, and may lie lower. Thresholds of attachment aren't checked against measurements."], "members": [{"member": "e⁻ + GeH3I → GeH3⁻ + I", "ωB97M-V": 1.11, "PBE0-D3(BJ)": 1.28, "r²SCAN-D4": 1.21, "B2GP-PLYP-D3(BJ)": 1.33, "CCSD(T)": 1.17}, {"member": "e⁻ + GeH2I2 → GeH2I⁻ + I", "ωB97M-V": 0.06, "PBE0-D3(BJ)": 0.27, "r²SCAN-D4": 0.21, "B2GP-PLYP-D3(BJ)": 0.29, "CCSD(T)": 0.14}, {"member": "e⁻ + GeHI3 → GeHI2⁻ + I", "ωB97M-V": -0.84, "PBE0-D3(BJ)": -0.61, "r²SCAN-D4": -0.67, "B2GP-PLYP-D3(BJ)": -0.59, "CCSD(T)": -0.75}, {"member": "e⁻ + GeI4 → GeI3⁻ + I", "ωB97M-V": -1.61, "PBE0-D3(BJ)": -1.39, "r²SCAN-D4": -1.47, "B2GP-PLYP-D3(BJ)": -1.36, "CCSD(T)": -1.51}], "agreement": {"margin": 0.05, "all methods": {"on_each_member's_sign": {"agree": 4, "disagree": 0}, "on_each_pair's_order": {"agree": 6, "disagree": 0}}, "PBE0-D3(BJ) against ωB97M-V": {"on_each_member's_sign": {"agree": 4, "disagree": 0}, "on_each_pair's_order": {"agree": 6, "disagree": 0}, "mean_difference": 0.208, "mean_absolute_difference_as_percent_of_the_mean_size": 22.9, "mean_absolute_difference_in_changes_between_members_as_percent_of_their_mean_size": 2.1}, "r²SCAN-D4 against ωB97M-V": {"on_each_member's_sign": {"agree": 4, "disagree": 0}, "on_each_pair's_order": {"agree": 6, "disagree": 0}, "mean_difference": 0.14, "mean_absolute_difference_as_percent_of_the_mean_size": 15.5, "mean_absolute_difference_in_changes_between_members_as_percent_of_their_mean_size": 2.4}, "B2GP-PLYP-D3(BJ) against ωB97M-V": {"on_each_member's_sign": {"agree": 4, "disagree": 0}, "on_each_pair's_order": {"agree": 6, "disagree": 0}, "mean_difference": 0.237, "mean_absolute_difference_as_percent_of_the_mean_size": 26.2, "mean_absolute_difference_in_changes_between_members_as_percent_of_their_mean_size": 1.2}, "CCSD(T) against ωB97M-V": {"on_each_member's_sign": {"agree": 4, "disagree": 0}, "on_each_pair's_order": {"agree": 6, "disagree": 0}, "mean_difference": 0.0825, "mean_absolute_difference_as_percent_of_the_mean_size": 9.1, "mean_absolute_difference_in_changes_between_members_as_percent_of_their_mean_size": 1.4}}}]}